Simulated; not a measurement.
{"formula": "LaIrPdGe2", "space_group": "P4/nmm", "property": "optical response and colour of a metal", "method": {"name": "r²SCAN", "program": "dft", "known_error": "In our tests on 21 metals, its reflectance near 633 nm missed the measured one by 4 percentage points in the median, but by 19 to 28 in copper, TiN and AuAl₂, and in an earlier test by 38 in VN."}, "notes": ["The spectrum is that of independent particles, without local fields or spin–orbit coupling. The free electrons' damping isn't calculated, but taken as 0.1 eV. The transitions between bands are smeared by 0.1 eV, and their lifetimes, which would smooth peaks and dips, are left out.", "A reflectance is a flat surface's at normal incidence, and the colour is that of its mirror reflection in daylight. They and ε are means over polarisations. The film is free-standing and has that mean ε, and the sunlight is AM1.5G. The sphere is far smaller than the wavelength, and a value for a range is a mean over photon energy. The dip is the lowest clear local minimum from 390 to 750 nm, and its place is only rough.", "r²SCAN misplaces the f levels of La, so the transitions from or to them are unreliable.", "The lowest plasmon is taken as the first energy at which ε₁ rises through zero with an ε₂ under 2, or under 5 if that zero is sharp. The strongest peak of energy loss can lie far higher. Over 8 eV ε₁ often grazes zero, so the plasmon can be many eV wide, and another zero could have counted. Its energy hasn't been tested against measurement."], "values": {"unscreened_plasma_energy_of_free_electrons_eV": 4.33, "least_unscreened_plasma_energy_over_polarisations_eV": 2.65, "polarisation_of_plasmon_and_onset": "across c", "lowest_plasmon_eV": 15.38, "interband_onset_eV": null, "reflectance_percent": {"450 nm": 39, "550 nm": 43, "633 nm": 54, "650 nm": 57}, "permittivity_at_633_nm": {"ε1": -5.0, "ε2": 10}, "dip_in_reflectance": {"wavelength_nm": 490, "reflectance_percent": 34}, "interband_ε2": {"0.5 eV": 56, "0.75 eV": 55, "1 eV": 45, "1.25 eV": 30, "1.5 eV": 18, "2 eV": 9.5, "3 eV": 9.5, "5 eV": 8.3}, "plasmonic_quality_−ε1/ε2_at_633_nm": 0.5, "colour_CIELAB": {"L*": 72, "a*": 9, "b*": 8, "C*": 12}, "sunlight_absorbed_by_an_opaque_piece_percent": 41, "daylight_through_a_10_nm_film_percent": 45, "width_of_hyperbolic_range_eV": 0.0, "absorption_of_a_small_sphere_in_water_um2_per_um3": {"400 to 700 nm": 23, "700 to 1350 nm": 5.6}, "mean_interband_ε2_from_800_to_2500_nm": 41}, "structure": {"origin_choice": 2, "cell": {"a": 4.405, "c": 9.892}, "sites": [["La", "2c", 0.25, 0.25, 0.2574], ["Ir", "2c", 0.25, 0.25, 0.6223], ["Pd", "2a", 0.75, 0.25, 0], ["Ge", "2b", 0.75, 0.25, 0.5], ["Ge", "2c", 0.25, 0.25, 0.8681]], "relaxed_in": "r²SCAN", "starting_structure": "a calculated one from the Open Quantum Materials Database"}, "ground_state": {"method": "r²SCAN", "program": "dft", "energy_above_hull_meV_per_atom": 0, "magnetic_order": "none"}, "notes_on_the_results": {"notes": ["The free electrons' plasma energy is 4.33 eV (5.0 across c and 2.6 along c). The plasmon is given for light polarised across c, where the crystal conducts best. That polarisation's ε₁ first rises through zero at 2.30 eV, but with an ε₂ of 7.0 that is too damped to count as a plasmon. The lowest zero that is sharp, or has little loss, is the plasmon at 15.38 eV.", "Up to 8 eV, the mean ε₂ of the transitions between bands has a local peak of 10 at 2.8 eV. For light polarised across c, the ε₂ of the transitions between bands is already over 1 at 0.3 eV, the lowest energy that is looked at, so no onset is given. A clear window, in which it stays under 1 just above the plasmon, is looked for only where the plasmon lies under 5 eV.", "At 633 nm, by axis, ε is −3.6 + 8.8i across c and −7.8 + 12i along c. Depending on the polarisation, it reflects 51% across c and 62% along c, a contrast of 11 points.", "Between 0.5 and 5 eV, a small sphere of it in water absorbs with its most prominent peak at 2.32 eV, where its cross-section for each volume is 27 μm² per μm³ and ε is 0.29 + 6.9i for the polarisation that absorbs most. By 5 eV that cross-section has risen further, to 53. The sphere's plasmon needs ε₁ near −3.5 and a small ε₂.", "From 4.79 eV to 5.59 eV, ε₁ is negative for one polarisation and positive for another, and that is the widest of several such stretches. But to count as hyperbolic it has to be larger in size than ε₂ in both, and no such range is 0.05 eV wide. Within that stretch it comes nearest at 5.20 eV, where ε is 1.1 + 7.2i across c and −1.1 + 7.4i along c."]}, "run_times": {"this_property": ["r²SCAN single point with independent-particle optics (10 atoms, 294 k-points, 147-point k-mesh for the optics, 178 bands, k·p interpolation between the k-points): 97 s on 4 vCPUs (AMD EPYC)."]}}